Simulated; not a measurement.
{"formula": "MnPaCl6", "space_group": "P-31m", "property": "refractive index and optical absorption", "method": {"name": "r²SCAN+U+rVV10 by independent particles, moved to HSE06's gap, without excitons, local fields, phonons or spin–orbit coupling", "program": "dft", "known_error": "We have no test on magnets, and in our tests on 54 other crystals with direct gaps over 1.2 eV, it missed the refractive index measured below the gap by 3% on average."}, "notes": ["Spin–orbit coupling, which is left out, splits a partly filled f shell, and may change the gap and this spectrum markedly.", "The onsets share the error of HSE06's gap. We have no test on such magnets, and in our tests on four magnetic dioxides of actinides HSE06 missed the measured gap by 0.3 eV on average.", "The remaining notes are on the crystal's structure and ground state.", "Few compounds of Pa have been made, so a missing competing phase is likelier than usual.", "A partly filled 5f shell has several states in r²SCAN, and a calculation can end in one that is up to 0.1 eV per atom above the lowest, with another gap and another ranking of the magnetic orders.", "r²SCAN puts the filled 5f levels of protactinium too high and the empty ones too low, so the real gap may be much wider than r²SCAN's, as it was by 1.5 to 2 eV in our tests of three dioxides.", "With spin–orbit coupling a gap in r²SCAN+U+rVV10 is usually too narrow, so it needn't be nearer the real one than the gap without.", "r²SCAN+U+rVV10 can choose the wrong magnetic order, or give one to a crystal that really has none."], "caution": "The crystal's structure or ground state is in some doubt; see the notes after the results.", "structure": {"cell": {"a": 6.289, "c": 6.66}, "sites": [["Mn", "1a", 0, 0, 0], ["Pa", "1b", 0, 0, 0.5], ["Cl", "6k", 0.3189, 0, 0.239]], "relaxed_in": "r²SCAN+U+rVV10 (U = 1.7 eV on Mn)", "starting_structure": "a calculated one from the Alexandria database"}, "values": {"refractive_index_at_long_wavelengths": 1.78, "electronic_permittivity": 3.17, "refractive_index_at_589_nm": 1.83, "refractive_index_at_589_nm_by_polarisation": {"across c": 1.76, "along c": 1.96}, "birefringence_at_long_wavelengths": 0.142, "birefringence_at_589_nm": 0.201, "abbe_number": null, "onset_of_direct_absorption_at_1_per_μm_eV": 2.68, "onset_above_band_gap_eV": 0.11, "onset_of_direct_absorption_at_10_per_μm_eV": 5.58, "direct_absorption_at_589_nm_per_μm": 0, "efficiency_of_an_ideal_solar_cell_0.5_μm_thick_by_direct_absorption_percent": 7.8}, "ground_state": {"method": "r²SCAN+U+rVV10", "program": "dft", "energy_above_hull_meV_per_atom": 88, "magnetic_order": "ferrimagnetic", "kind_of_order_is_decided_in_this_method": false}, "notes_on_the_results": {"notes": ["Every transition is moved up by 1.64 eV, which makes the least direct gap 2.62 eV, as in HSE06. The band gap in HSE06 is 2.57 eV, and without phonons nothing is absorbed between the two.", "The transition across r²SCAN+U+rVV10's least direct gap, at A, is forbidden or nearly so: its Kane energy 2|p|²/m is under 0.01 eV. No transition at that point up to 3.0 eV higher has a mean Kane energy of 1 eV.", "Some polarisation reaches 1 per μm at 2.65 eV, and each has done so by 4.34 eV. But they don't all reach it at once until 5.49 eV. By axis, it is first reached at 4.34 eV across c and 2.65 eV along c.", "Up to 10 eV, the mean ε₂, smoothed by 0.1 eV, has peaks of 0.58 at 2.8 eV, 0.26 at 4.6 eV, 3.8 at 8.4 eV and 2.6 at 9.3 eV.", "The mean index rises by 0.0745 from 656 to 486 nm, for an Abbe number of 11.1, which doesn't count, since the crystal absorbs at or near those wavelengths.", "Sunlight (AM1.5G) offers 5.4 mA/cm² above the band gap of 2.57 eV, of which a film 500 nm thick on a mirror, with no reflection at its front, absorbs 3.8 by direct transitions. With only the radiative loss of a perfect absorber with that gap, a film's efficiency would be 7.8%. That is as uncertain as the absorption near the edge.", "The shift exceeds the gap that it corrects, so the strength of the absorption near the edge is uncertain. Where that absorption is strong, the index is uncertain too, even at long wavelengths. In a magnet one shift for all transitions is crude, and those within an ion's own shell, which colour many such crystals, are missing. Local fields would lower the index and the absorption most for light polarised perpendicular to its chains. With Pa, spin–orbit coupling could lower the edge by anything from almost nothing to about 1.2 eV, and no value from this spectrum is corrected for that. If p, d or f levels of Pa form a band edge, spin–orbit coupling mixes them, which can brighten a weak or forbidden transition, though not one that parity forbids, and can shrink the spread between polarisations. r²SCAN+U+rVV10 misplaces the f levels of Pa, so the transitions from or to them are unreliable.", "The remaining notes are on the crystal's structure and ground state.", "The crystal's relaxation began in space group C2/m with 8 atoms in the primitive cell, and ended within 0.03 Å of the higher symmetry of space group P-31m.", "The ground state's moments on protactinium are the spins alone, without the orbital moments that spin–orbit coupling brings. The real moments on protactinium, and their order, may be quite different, or they may vanish.", "The magnetic order is undecided, since the lowest states are too close to rank with confidence."]}, "run_times": {"this_property": ["HSE06 single point with band energies, 2 runs (8 atoms, 36 k-points, bands at 3 k-points, spin-polarised): 72 to 74 s each on 16 vCPUs (AMD EPYC).", "PBEsol+U single point, 3 runs (8 atoms, 12 k-points, spin-polarised): 6 to 29 s each on 4 vCPUs (Intel Xeon), summing to 44 s.", "PBEsol+U search for the lowest filling of the orbitals (8 atoms, 12 k-points, spin-polarised, light settings): 26 s on 4 vCPUs (Intel Xeon).", "r²SCAN+U+rVV10 single point with independent-particle optics, 2 runs (8 atoms, 180 k-points, spin-polarised): 42 s (1 k-point for the optics, 31 empty bands) and 6.4 min (58 empty bands, k·p interpolation between the k-points) on 16 vCPUs (Intel Xeon).", "Together these used 2.6 vCPU-hours."]}}